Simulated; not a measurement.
{"formula": "LiCmW2O8", "space_group": "P-1", "property": "relaxed structure and formation energy", "method": {"name": "r²SCAN", "program": "dft", "known_error": "On compounds of Pa to Cm in our tests, with or without rVV10, it missed over 50 measured formation enthalpies by 0.07 to 0.08 eV per atom and 147 volumes by 2.2% on average."}, "notes": ["DFT took every step of the relaxation. No distortion of lower symmetry was looked for, except any that an order of spins or orbitals brings, so the crystal may be unstable against one.", "The values with spin–orbit coupling rest on a further run, with no atom moved and the spins started along c. All the others leave it out. With Pa to Cm we haven't tested the coupling's effect on the formation energy against measurement, and it can differ much between functionals and between programs.", "The hull is built from a list of measured and predicted phases of these elements, in the same method. Most of those were relaxed by a learned potential and then loosely by DFT, which in a few left the potential's cell as it was.", "In our tests the cohesive energies of 22 transition metals missed by 0.4 eV per atom on average, and a compound carries its elements' errors in proportion.", "In our tests the cohesive energies of Th to Cm missed by up to 1 eV per atom.", "The density takes Cm's mass number as 247.", "A label such as W1 counts that element's sites, in the structure's order.", "The formation energy is relative to bcc Li, antiferromagnetic distorted double hcp Cm, bcc W and O₂ molecules.", "Nearly all the compounds of Cm from which the hull is built are copies of like elements' compounds, so a missing competing phase is likelier than usual.", "Curium has no stable isotope, so this crystal is radioactive.", "In a wide-gap oxide of Ti, V, Nb, Ta, Mo or W, the gap in r²SCAN is typically 0 to 15% below the measured edge of absorption, by our tests.", "With spin–orbit coupling a gap in r²SCAN is usually too narrow, so it needn't be nearer the real one than the gap without.", "r²SCAN can choose the wrong magnetic order, or give one to a crystal that really has none."], "structure": {"cell": {"a": 7.064, "b": 7.337, "c": 7.453, "alpha": 114.5, "beta": 115.31, "gamma": 91.19}, "sites": [["Li", "2i", 0.2463, 0.3278, 0.499], ["Cm", "2i", 0.3192, 0.7127, 0.0409], ["W", "2i", 0.1448, 0.1013, 0.789], ["W", "2i", 0.2426, 0.7051, 0.4727], ["O", "2i", 0.0151, 0.1725, 0.4877], ["O", "2i", 0.052, 0.4641, 0.2507], ["O", "2i", 0.1145, 0.8285, 0.2388], ["O", "2i", 0.2106, 0.0108, 0.9867], ["O", "2i", 0.3207, 0.6364, 0.6936], ["O", "2i", 0.3198, 0.3575, 0.935], ["O", "2i", 0.3628, 0.0093, 0.6969], ["O", "2i", 0.4584, 0.6935, 0.4047]], "relaxed_in": "r²SCAN", "before_relaxation": {"source": "a guess, made by putting other elements into another crystal's structure, with its cell estimated from like compounds, by learned potentials and a fit to DFT's volumes", "space_group": "P-1", "cell": {"a": 7.131, "b": 7.357, "c": 7.445, "alpha": 113.97, "beta": 115.31, "gamma": 91.64}, "sites": [["Li", "2i", 0.2494, 0.3235, 0.4902], ["Cm", "2i", 0.3159, 0.7125, 0.0387], ["W", "2i", 0.1473, 0.1045, 0.7863], ["W", "2i", 0.2382, 0.7069, 0.4702], ["O", "2i", 0.0188, 0.1723, 0.4911], ["O", "2i", 0.0524, 0.4625, 0.2488], ["O", "2i", 0.1153, 0.8282, 0.2399], ["O", "2i", 0.2069, 0.0091, 0.9831], ["O", "2i", 0.3156, 0.6354, 0.6933], ["O", "2i", 0.3217, 0.3611, 0.9389], ["O", "2i", 0.3632, 0.0107, 0.6997], ["O", "2i", 0.4574, 0.6957, 0.4072]]}}, "values": {"formation_energy_eV_per_atom": -2.684, "energy_above_hull_meV_per_atom": 0, "cohesive_energy_eV_per_atom": 6.35, "band_gap_eV": 3.19, "gap_is_direct": false, "least_direct_gap_eV": 3.27, "density_g_per_cm3": 8.07, "volume_Å3_per_atom": 12.85, "magnetic_order": "antiferromagnetic", "kind_of_order_is_decided_in_this_method": true, "net_moment_μB_per_formula_unit": 0.0, "formation_energy_with_spin_orbit_eV_per_atom": -2.667, "band_gap_with_spin_orbit_eV": 2.57, "dimensions_of_bonding": 3, "is_polar": false, "nearest_neighbours_Å": {"W–O": 1.75, "Li–O": 1.92, "Cm–O": 2.39}, "neighbours": {"Li": "4 O (3 at 1.92 to 2.02 and 1 at 2.39 Å) [LiO₄, with angles of 74 to 129°]", "Cm": "8 O at 2.39 to 2.56 Å", "W1": "6 O (5 at 1.75 to 2.01 and 1 at 2.32 Å) [WO₆ octahedron, uneven bonds, angles 74 to 107°]", "W2": "6 O (3 at 1.79 to 1.80 and 3 at 2.03 to 2.16 Å) [WO₆ octahedron, uneven bonds, angles 72 to 107°]", "O1": "1 Li at 1.92 Å and 3 W (1 at 2.01, 1 at 2.13 and 1 at 2.32 Å)", "O2": "1 W at 1.80 Å, 1 Li at 2.39 Å and 1 Cm at 2.43 Å", "O3": "2 W at 1.86 and 2.16 Å (112° apart) and 1 Cm at 2.41 Å", "O4": "1 W at 1.75 Å and 1 Cm at 2.46 Å", "O5 and O8": "1 W at 1.79 Å, 1 Li at 1.93 to 2.02 Å and 1 Cm at 2.42 to 2.53 Å", "O6": "1 W at 1.82 Å and 2 Cm at 2.39 and 2.56 Å", "O7": "2 W at 1.97 and 2.03 Å (107° apart) and 1 Cm at 2.40 Å"}, "shortest_distances_of_other_pairs_Å": {"Li–W": 2.85, "W–W": 3.21, "Cm–W": 3.47, "Li–Cm": 3.63}, "lowest_mixture_of_other_formulas": [{"formula": "Cm2W3O12", "space_group": "C2/c", "share_of_atoms": 0.708, "formation_energy_eV_per_atom": -2.782, "structure_is_by_analogy": true}, {"formula": "Li2WO4", "space_group": "R-3", "share_of_atoms": 0.292, "formation_energy_eV_per_atom": -2.422, "structure_is_from": "the Materials Project"}], "energy_above_that_mixture_meV_per_atom": -7}, "notes_on_the_results": {"notes": ["Through its 4 O, Li shares an edge with 1 W, and corners with 3 Cm and 4 W. Through its 8 O, Cm shares edges with 1 Cm and 2 W, and corners with 3 Li and 6 W. Through its 6 O, W1 shares edges with 1 Cm and 3 W, and corners with 2 Li and 3 Cm. Through its 6 O, W2 shares edges with 1 Li, 1 Cm and 2 W, and corners with 2 Li and 3 Cm.", "Another structure of this formula, one built by analogy with a form of LiTbW₂O₈, in space group P2/c, lies 7 meV per atom above the crystal.", "The relaxed crystal is itself among the listed phases, one built by analogy with a form of LiNdW₂O₈.", "The band gap is indirect, from the zone-boundary point k = (0.5, −0.5, 0) to a point near k = (0.12, −0.21, 0.4). The least direct gap lies at a point near k = (0.1, −0.26, 0.21). Here k is in the reciprocal axes of the conventional cell."]}, "run_times": {"relaxation_and_ground_state": ["r²SCAN single point, 25 runs (spin-polarised): from 15 s (48 atoms, 18 k-points, light settings) to 89 s (24 atoms, 150 k-points) on 16 vCPUs, summing to 16 min.", "r²SCAN relaxation (24 atoms, 36 k-points, spin-polarised, 12 steps): 3.9 min on 16 vCPUs (Intel Xeon).", "r²SCAN single point with band energies, 4 runs (24 atoms, spin-polarised): from 22 s (3×3×3 k-mesh, bands at 14 k-points) to 2.9 min (150 k-points, bands at 30 k-points) on 16 vCPUs, summing to 6.3 min.", "r²SCAN+SOC single point with band energies, 2 runs (24 atoms, 3×3×3 k-mesh): 4.4 min (bands at 14 k-points) and 26 min (with a search for the band edges over many further k-points) on 16 vCPUs.", "Together these used 15 vCPU-hours."]}}